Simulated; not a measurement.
{"series": "Capture at the levels of In_i in zinc-blende InP", "what_changes": "the charge", "about": "These values are gathered from the members' own records, and the series may have further members that aren't given here. A pair of members is compared in the methods that have both. The methods disagree on it if two put it in opposite orders, each by more than any stated margin, and it's otherwise too close to tell if one is within that margin. Signs are counted likewise. A percentage is null where the mean size is within the margin. Agreement between methods doesn't show that they're right.", "quantities": [{"quantity": "the level above the valence band, in eV", "methods_and_checks": ["DFT, in supercells of 120 to 224 sites, with the screened hybrid HSE06, r²SCAN with 1/ε∞ of exact exchange (DD-r²SCAN), the middle-range hybrid HISS and plain r²SCAN. Each has its own band edges and its own curves, along the line between the two charges' minima. A small v is a vacancy. HSE06's levels passed their lab check, missing 55 measured ones, mostly in Si, Ge and GaN, by 0.13 eV on average (10% of the gap), while HISS's and r²SCAN's failed it. HSE06's differences within a host missed by 0.14 eV, nearly their own mean size, its only three in oxides were about 0.4 eV too shallow, and no gate oxide or silicon nitride was checked."], "members": [{"member": "(+3/+2)", "HSE06": 0.62, "DD-r²SCAN": 0.64, "HISS": 0.83, "r²SCAN": 0.36}, {"member": "(+2/+1)", "HSE06": 0.84, "DD-r²SCAN": 0.89, "r²SCAN": 0.61}]}, {"quantity": "the mean of the two charges' relaxation energies, in eV", "methods_and_checks": ["DFT, in supercells of 120 to 224 sites, with the screened hybrid HSE06, r²SCAN with 1/ε∞ of exact exchange (DD-r²SCAN), the middle-range hybrid HISS and plain r²SCAN. Each has its own band edges and its own curves, along the line between the two charges' minima. A small v is a vacancy. These missed their lab check: 20 in HSE06, mostly in GaN, were too large by 0.17 eV on average (53% of their mean), as an offset and not a factor, though changes within a host were good to 28%."], "members": [{"member": "(+3/+2)", "HISS": 0.2, "r²SCAN": 0.16}, {"member": "(+2/+1)", "HSE06": 0.19, "HISS": 0.21, "r²SCAN": 0.17}]}, {"quantity": "the classical barrier to capturing an electron, in eV, where the level is in the gap and the curves give one under 2.5", "methods_and_checks": ["DFT, in supercells of 120 to 224 sites, with the screened hybrid HSE06, r²SCAN with 1/ε∞ of exact exchange (DD-r²SCAN), the middle-range hybrid HISS and plain r²SCAN. Each has its own band edges and its own curves, along the line between the two charges' minima. A small v is a vacancy. These missed their lab check: half of 16 in HSE06 were 0.12 to 2.3 eV where the measured activation energy is under 0.09, so a high one doesn't show that the real capture is slow."], "members": [{"member": "(+3/+2)"}, {"member": "(+2/+1)"}]}, {"quantity": "the classical barrier to capturing a hole, in eV, where the level is in the gap and the curves give one under 2.5", "methods_and_checks": ["DFT, in supercells of 120 to 224 sites, with the screened hybrid HSE06, r²SCAN with 1/ε∞ of exact exchange (DD-r²SCAN), the middle-range hybrid HISS and plain r²SCAN. Each has its own band edges and its own curves, along the line between the two charges' minima. A small v is a vacancy. These missed their lab check: half of 16 in HSE06 were 0.12 to 2.3 eV where the measured activation energy is under 0.09, so a high one doesn't show that the real capture is slow."], "members": [{"member": "(+3/+2)", "r²SCAN": 0.05}, {"member": "(+2/+1)"}]}]}